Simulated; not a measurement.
{"formula": "MgZn4Co6O16", "space_group": "Cm", "property": "Bader charges", "method": {"name": "r²SCAN+U (U = 2.3 eV on Co), with Bader's analysis of the density", "program": "our DFT code", "known_error": "In our tests on over 100 crystals, our DFT code's and VASP's mean charges of an element differed by 0.01 e in the median, and by about 0.3 e at most, in perchlorates, where our DFT code's match a calculation with all the electrons."}, "notes": ["Sites are numbered by element in the order of the structure's list, and are given only where an element's atoms differ by 0.05 e or more.", "A Bader charge is not an oxidation state: in a salt it's usually smaller, and in an alloy it also counts how the atoms share the space.", "Our own script averages the atoms' charges, and gives any maximum of the density on a bond between two like atoms of a non-metal or metalloid to those atoms.", "The remaining notes are on the crystal's structure and ground state.", "In our tests on oxides, the gap in r²SCAN with a U missed measured ones by 0.5 eV on average, and was about as often too wide as too narrow.", "r²SCAN+U can choose the wrong magnetic order, or give one to a crystal that really has none."], "caution": "The crystal's structure or ground state is in some doubt; see the notes after the results.", "values": {"mean_charges_e": {"Mg": 1.76, "Zn": 1.35, "Co": 1.61, "O": -1.05}, "charges_of_unlike_sites_e": {"Zn1": 1.42, "Zn2": 1.36, "Zn3": 1.28, "Zn4": 1.34, "Co1": 1.65, "Co2": 1.66, "Co3": 1.53, "Co4": 1.66, "O1": -1.14, "O2": -0.9, "O3": -0.91, "O4": -1.15, "O5": -0.9, "O6": -1.04, "O7": -1.14, "O8": -1.13, "O9": -0.89, "O10": -1.09, "O11": -1.15, "O12": -1.14}, "mean_basin_volumes_Å3": {"Mg": 4.5, "Zn": 9.9, "Co": 7.0, "O": 11.3}}, "structure": {"cell": {"a": 9.798, "b": 5.76, "c": 10.543, "beta": 116.06}, "sites": [["Mg", "2a", -0.0012, 0, -0.0019], ["Zn", "2a", 0.0945, 0, 0.5274], ["Zn", "2a", 0.2844, 0, 0.93], ["Zn", "2a", 0.6009, 0, 0.1381], ["Zn", "2a", 0.7284, 0, 0.4385], ["Co", "2a", 0.1513, 0, 0.269], ["Co", "2a", 0.6965, 0, 0.7445], ["Co", "4b", 0.3924, 0.2464, 0.2531], ["Co", "4b", 0.4495, 0.2436, 0.7417], ["O", "2a", 0.0679, 0, 0.8475], ["O", "2a", 0.3293, 0, 0.6475], ["O", "2a", 0.3592, 0, 0.3548], ["O", "2a", 0.4084, 0, 0.1364], ["O", "2a", 0.5795, 0, 0.8476], ["O", "2a", 0.8177, 0, 0.6419], ["O", "2a", 0.8742, 0, 0.3638], ["O", "2a", 0.9345, 0, 0.1548], ["O", "4b", 0.0655, 0.2693, 0.6465], ["O", "4b", 0.1061, 0.2262, 0.3714], ["O", "4b", 0.1757, 0.2105, 0.142], ["O", "4b", 0.3458, 0.2751, 0.8571]], "relaxed_in": "r²SCAN+U (U = 2.3 eV on Co)", "starting_structure": "a calculated one from the Alexandria database"}, "ground_state": {"method": "r²SCAN+U", "program": "our DFT code", "energy_above_hull_meV_per_atom": 132, "magnetic_order": "ferromagnetic", "kind_of_order_is_decided_in_this_method": false}, "notes_on_the_results": {"notes": ["The remaining notes are on the crystal's structure and ground state.", "The magnetic order is undecided, since the lowest states are too close to rank with confidence."]}, "run_times": {"this_property": ["Our DFT code, r²SCAN+U single point with Bader charges (27 atoms, 196 k-points, spin-polarised): 4.2 min on 16 vCPUs (AMD EPYC)."]}}